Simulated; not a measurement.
{"step": "Al(N(CH3)2)Cl2* → AlCl2* + N(CH3)2*", "face": "IrAl(110)", "about": "Part of a network of reactions for the thermal atomic layer deposition of IrAl on itself. The slab was cut from the crystal at rev-vdW-DF2's lattice (a = 3.006 Å), and is 6.5 Å thick, with its lowest 50% of atoms held and Al and Ir outermost. In rev-vdW-DF2 it had the lowest surface energy, by only 1 to 3%, of 8 endings of 5 low-index faces that aren't polar, each in its smallest cell, at chemical potentials midway between those of the film's equilibria with its two neighbouring solids. In rev-vdW-DF2's tests of this slab with Cl, CO and an adatom, a finer k-mesh than the energies' moved an energy of adsorption by up to 0.04 eV (2.2%), a wider cell (where the site was the same) by 0.02 eV (1.0%), and more held layers by 0.08 eV (4.1%), where the percentages are of those energies' mean size.", "method": "Plane-wave PAW DFT in our DFT code. rev-vdW-DF2 made the structures and vibrations, from starts that learned potentials proposed, and r²SCAN+rVV10, optB88-vdW and RPBE are single points on those structures. optB88-vdW is close kin to rev-vdW-DF2, so their agreement shows little, and RPBE has no dispersion, so it binds large fragments too weakly. A star marks what is adsorbed. Each fragment is alone in its cell on a clean face, where a film that grows is crowded and rough. Energies are electronic, with no zero-point energy unless they say so. The slab is Al32Ir32, with its lowest 32 atoms held, in a cell of 1.02 nm² by 25 Å, with a dipole correction. Its k-mesh is 2×2 shifted for structures and 3×3 for energies, which are extrapolated from a Gaussian smearing of 0.2 eV. Each energy had a search for lower electronic states. rev-vdW-DF2's also tested for a magnet, and the other methods have spin only where it found one. Wavenumbers are with the slab held still, so by the reduced mass the stretch of a bond to one of its atoms is too low, by up to about half where that atom is much the lighter. Reactants and products are each at their lowest found, and apart, from runs that aren't among those timed here. Free molecules and solids were relaxed in rev-vdW-DF2 too, in cells and meshes of their own, and each method has one cutoff for them and the slab. Atoms count as bonded within 1.22 times the sum of their covalent radii plus 0.1 Å, and hollows of different stacking aren't told apart.", "search": "The learned potential PET-MAD began 18 scans and 40 guesses with the bonds half made, and refined the lowest, which it also tried at 24 other places. Another learned potential climbed from 32 copies of the lowest tops. DFT tried 3 of the lowest paths, and a lower one may exist. Moves between sites and conformers are taken to be faster than the step. One calculator jumped between all these structures, which is the likely cause of any warning on its trajectory's energy.", "known_errors": ["Against 15 barriers of small molecules on Ru, Rh, Ir and NiAl, derived from measurements (three are those of functionals that match molecular beams, one of them RPBE), the mean absolute error was 0.41 eV (46% of the mean size) in rev-vdW-DF2, 0.50 (55%) in r²SCAN+rVV10, 0.35 (39%) in optB88-vdW and 0.16 (18%) in RPBE. On average rev-vdW-DF2 put the 7 from the gas 0.56 eV (77%) too low, the 5 splittings on the surface 0.29 eV (31%) too low and the 3 recombinations 0.28 eV (22%) too high. In rev-vdW-DF2, 29 differences between them of over 0.2 eV (0.87 on average) were 58% off, and 86% had the right sign. So rev-vdW-DF2 missed our pass mark (0.2 eV and 25%, with differences under 50% off and 85% right in sign). RPBE met it. Trends between faces are barely tested. No measured case had a halogen, a precursor or a large ligand, or was on Mo or a silicide.", "In all 26 whole reactions that were checked against tabulated enthalpies (of metal halides, carbonyls and RuO₄), all four methods put the way from the gaseous precursor to the film too far uphill, by a mean 1.6 to 1.9 eV a molecule (47% to 57% of the mean size). Their spread doesn't show this error, and how it's shared among the steps is unknown.", "A random 162 steps were searched again on PET-MAD alone, about three times as hard and from another seed. In rev-vdW-DF2 its top was over 0.1 eV lower (about 14% of a typical barrier) in 24, and that much higher in 11. Only 10 of the lower ones were converged saddles that lead to the products, and those were at most 0.5 eV lower.", "As a test of the program alone, VASP made r²SCAN+rVV10 single points on the same structures for 1099 steps of smaller fragments without spin. Its barriers differed from our DFT code's by a mean 0.004 eV (0.6% of their mean size), and by at most 0.03."], "outcome": "The top is a saddle that was converged on DFT's forces, with a negative curvature along its mode. DFT relaxations from its two sides gave the structures before and after it. Those could stop at 0.05 eV/Å, so either may be a shelf and no true minimum.", "top_above_the_reactants_eV": {"rev-vdW-DF2": 0.89, "r²SCAN+rVV10": 0.83, "optB88-vdW": 1.0, "RPBE": 1.01, "range": "0.18 eV, 19% of their mean size (0.17 eV without RPBE)"}, "top_above_the_free_molecule_eV": {"rev-vdW-DF2": -1.67, "r²SCAN+rVV10": -2.0, "optB88-vdW": -1.62, "RPBE": -0.19, "range": "1.81 eV, 132% of their mean size (0.38 eV without RPBE)", "signs": "agree"}, "reaction_energy_eV": {"rev-vdW-DF2": 0.39, "r²SCAN+rVV10": 0.39, "optB88-vdW": 0.47, "RPBE": 0.36, "range": "0.11 eV, 27% of their mean size (0.08 eV without RPBE)", "signs": "agree"}, "rates": {"about": "By transition-state theory, at kT/h over the highest in free energy of the top and the two sides, with no tunnelling, diffusion or count of equivalent paths. Where two fragments meet, a constant is per site, and is to be multiplied by both coverages. The adsorbate's atoms vibrate harmonically on a rigid slab, with imaginary modes and those under 50 cm⁻¹ raised to that, which understates the entropy of what is loosely bound.", "°C": [200, 300, 400], "forward": {"rev-vdW-DF2_zero_point_change_to_the_top_eV": -0.05, "rev-vdW-DF2_prefactor_over_the_top_at_300_°C_per_s": "4.8e+12", "log10_rate_constant_per_s": {"rev-vdW-DF2": [3.7, 5.3, 6.4], "r²SCAN+rVV10": [4.4, 5.8, 6.9], "optB88-vdW": [2.5, 4.3, 5.6], "RPBE": [2.4, 4.3, 5.5], "range": [2.0, 1.5, 1.4], "range_without_RPBE": [1.9, 1.5, 1.3]}}, "backward": {"rev-vdW-DF2_zero_point_change_to_the_top_eV": -0.01, "rev-vdW-DF2_prefactor_over_the_top_at_300_°C_per_s": "2.3e+12", "log10_rate_constant_per_s": {"rev-vdW-DF2": [7.1, 8.1, 8.7], "r²SCAN+rVV10": [7.8, 8.6, 9.2], "optB88-vdW": [6.8, 7.8, 8.5], "RPBE": [5.5, 6.7, 7.6], "range": [2.3, 1.9, 1.6], "range_without_RPBE": [1.0, 0.8, 0.7]}}, "from_the_gas": {"about": "Of an ideal gas that is trapped at every collision, and then either leaves or takes this step, on 15 sites a nm².", "collisions_per_site_and_s_at_10_Pa": [6800.0, 6200.0, 5700.0], "log10_chance_per_collision": {"rev-vdW-DF2": [0.0, 0.0, 0.0], "r²SCAN+rVV10": [0.0, 0.0, 0.0], "optB88-vdW": [0.0, 0.0, 0.0], "RPBE": [-4.1, -4.3, -4.4], "range": [4.1, 4.3, 4.4], "range_without_RPBE": [0.0, 0.0, 0.0]}}}, "in_rev-vdW-DF2": {"apart": {"Al(N(CH3)2)Cl2*": "Al to 1 Al and 1 Ir; N to 1 Al; Cl to 1 Ir", "AlCl2*": "Al to 2 Al and 2 Ir; Cl to 1 Al", "N(CH3)2*": "N to 1 Al and 1 Ir"}, "along_the_path": {"before": {"eV_against_the_top_on_the_structures_mesh": -0.23, "parting_Al1–N6_Å": 2.07, "bonded": "Al to 2 Al and 1 Ir; N to 1 Ir; Cl to 1 Ir"}, "top": {"eV_against_the_top_on_the_structures_mesh": 0.0, "parting_Al1–N6_Å": 2.56, "bonded": "Al to 1 Al and 1 Ir; N to 1 Al and 1 Ir; Cl to 1 Ir"}, "after": {"eV_against_the_top_on_the_structures_mesh": -0.26, "parting_Al1–N6_Å": 3.54, "bonded": "Al to 1 Al and 1 Ir; N to 1 Al and 1 Ir; Cl to 1 Ir"}}, "at_the_top": {"bonds_to_the_slab_Å": {"Al1–Ir(s)": [2.39], "Al1–Al(s)": [2.8], "N6–Al(s)": [2.27], "N6–Ir(s)": [2.35], "Cl11–Ir(s)": [2.59]}, "own_bonds_Å": {"C2–N6": 1.49, "N6–C7": 1.48, "Al1–Cl11": 2.27, "Al1–Cl12": 2.12}, "bader_charge_e": 0.08, "bader_charges_e": {"Al1": 2.13, "C2": 0.28, "N6": -1.19, "C7": 0.29, "Cl11": -0.69, "Cl12": -0.8}, "work_function_eV": {"clean": 5.22, "with_it": 5.06}, "d_band_centre_of_the_bonded_atoms_when_clean_eV": -1.69, "largest_move_of_a_slab_atom_Å": 0.16, "wavenumbers_cm-1": "97i 53 63 71 99 121 143 172 189 211 251 274 300 335 352 362 475 530 851 983 1054 1089 1109 1164 1375 1386 1401 1411 1422 1440 2826 2886 2919 2958 2959 2986", "structure_Å": "Al1 0.00 0.00 2.06; C2 1.42 -2.56 2.64; H3 0.43 -2.86 2.25; H4 1.27 -2.20 3.68; H5 2.04 -3.47 2.66; N6 2.05 -1.50 1.81; C7 3.20 -1.01 2.61; H8 3.89 -1.83 2.86; H9 2.84 -0.56 3.55; H10 3.77 -0.24 2.05; Cl11 1.13 1.94 2.40; Cl12 -0.80 -0.47 3.97; Al(s) 1.80 -0.26 -0.07; Ir(s) -0.81 -0.19 -0.19; Ir(s) 2.73 -2.60 -0.15; Ir(s) 0.92 2.28 -0.15"}}, "notes": ["No barrier was sought between the gas and its adsorbed state."], "run_times": ["a search for a fragment's poses with the learned potential PET-MAD (76 atoms): 667 s on 16 vCPUs (Intel Xeon).", "a search for a step's saddles with the learned potential PET-MAD (76 atoms): 426 s on 16 vCPUs (AMD EPYC).", "rev-vdW-DF2 search for a saddle and its ends in our DFT code, with the learned potential PET-MAD choosing the steps, 2 runs (76 atoms): 452 to 1,187 s each on 16 vCPUs (AMD EPYC, Intel Xeon).", "rev-vdW-DF2 relaxation of a slab in our DFT code (64 atoms): 18 s on 16 vCPUs (AMD EPYC).", "rev-vdW-DF2 single point on a slab in our DFT code, with a search for lower electronic states, 3 runs (64 to 76 atoms): 13 to 236 s each on 16 vCPUs (AMD EPYC).", "r²SCAN+rVV10 single point on a slab in our DFT code, with a search for lower electronic states, 2 runs (64 to 76 atoms): 79 to 122 s each on 16 vCPUs (AMD EPYC).", "optB88-vdW single point on a slab in our DFT code, with a search for lower electronic states, 2 runs (64 to 76 atoms): 30 to 44 s each on 16 vCPUs (AMD EPYC).", "RPBE single point on a slab in our DFT code, with a search for lower electronic states, 2 runs (64 to 76 atoms): 19 to 64 s each on 16 vCPUs (AMD EPYC, Intel Xeon).", "searches for saddles and their ends with a learned potential, and not DFT (76 atoms): 27 s on one shared H100.", "rev-vdW-DF2 force constants of an adsorbate by finite differences in our DFT code, 2 runs (76 atoms): 670 to 1,088 s each on 16 vCPUs (Intel Xeon)."]}